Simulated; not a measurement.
{"kind": "the pinning of a ferroelectric domain wall by a point defect", "material": "ZrO₂", "phase": "the polar orthorhombic phase (Pca2₁), with its long axis a, its polar and spacer layers of oxygen stacked along b, and its polar axis c. Its non-polar parent is taken as the cubic fluorite", "condition": "on its own relaxed lattice", "wall": "180° wall on (010), with the tetragonal pattern kept and the polar layers in register", "domains": "B is A under the operation (−a,b,−c) about a cation's site of the cubic fluorite. The tetragonal pattern is the oxygen columns' alternating shift along a.", "route": "As the wall moves, each oxygen stays within its own tetrahedron of cations.", "defect": "Sr in place of Zr, with a charge of −2", "site": "at (0, 0, 0) of the non-polar parent's cell", "method": "Plane-wave PAW DFT at 0 K, with no applied field and no zero-point energy, in our DFT code, whose builds are named with the runs below. The main method is r²SCAN+rVV10, on whose forces the structures were relaxed. The periodic cell has 264 sites and two walls, and is 56 Å long. Its vectors are held at the clean cell's, midway through a step. The defect repeats every 7.3 Å along the wall, one to 54 Å², and every energy is for that area. A uniform background balances its charge, with no correction. Its images make a charged sheet, whose field can attract a wall that is more polarisable than a domain. One wall was put at 4 places, 5.1 Å apart. At each, the defect began on its own site, wherever the switching had carried that, and its diffusion wasn't searched. Deep in a domain the defect lies 16.5 Å or more from either wall. Each time DFT relaxed it, the learned potential PET-MAD then relaxed 11 shaken copies, and DFT tried the lowest other forms that it found, and those from the wall's other places, if any. PET-MAD also relaxed up to 8 starts each time with one nearby oxygen moved by about 1 Å. DFT tried up to three low forms from those, and any like forms from the other places, short of a hop, which lowered none of the structures. A wall's stated distance leaves out any slide or lean of under a fifth of a step. At its lowest place, the host's moves and any empty site count from a clean cell whose wall lies only about there, which can shift them by 0.1 Å or more. A climbing elastic band joins each place to the next. It began on the clean wall's path, and on another too where PET-MAD found a lower one from other orders of the moving rows. The values in r²SCAN, PBEsol, LDA and HSE06 are single points on the main method's structures, stretched to each one's own lattice, which tend to agree better than separate relaxations would. At this wall the LDA can favour the form halfway through a step, where it usually has no point. So its barriers, which count from a band's ends, can lie far under its highest climbs, as they did by 21 to 69% in three alloys that are rich in Zr. Our DFT code's energies are on a shifted 2×2×1 k-mesh, at a cutoff of 540 eV (510 in HSE06). Its search for lower electronic states was on for each of those points, which were closed shells, without spin.", "numerical_checks": "For 55 cases in AlN, GaN and ZnO, a cell of 1.5 or 2 times the area, with longer columns, changed 54 bindings by 0.012 eV on average (7% of their mean size, and 0.15 eV at most, though some under 0.04 eV rose by half or more), and one by 0.22 eV, or 46% (GaN's N vacancy with a charge of +3, which took another form in the wider cell). But the barrier through the defect, less the clean wall's, fell in 46 of the 47 that have one, on average by about 100% of its mean size, and in nine enough to change its sign. For three defects in PbTiO₃, at 2.25 times the area, those two changes were 27% and 87%. For six at HfO₂'s Pbca wall, at twice the area, they were 7% and 104%, and for a charged vacancy the second changed sign. At another of HfO₂'s (010) walls three bindings fell by 8 to 38%, most for a charged vacancy that had held the wall partway through a step. So barriers, and such bindings, hold only for the cell that is named. Other walls of fluorites, and the niobates, hadn't been compared so. In 16 cases VASP's bindings on the same structures differed by 4% on average. Three times as many shaken copies changed none of 15 defects in AlN, HfO₂ and PbTiO₃ by over 1 meV, but shakes can miss a lower form altogether. Only fluorites can have had such starts, and the method says if they did. ", "series": ["The 180° wall on (010), with the tetragonal pattern kept and the polar layers in register, moving so that each oxygen stays within its own tetrahedron of cations, in ZrO₂, on its own relaxed lattice, with a defect at (0, 0, 0) of the non-polar parent's cell, in a supercell of 264 sites, changing the defect", "The 180° wall on (010), with the tetragonal pattern kept and the polar layers in register, moving so that each oxygen stays within its own tetrahedron of cations, with Sr in place of a cation, with a charge of −2, at (0, 0, 0) of the non-polar parent's cell, in a supercell of 264 sites, changing the crystal"], "lab_check": "No measured wall energy, barrier or binding energy was found for HfO₂ or ZrO₂, so these values are unchecked. Of the first twelve 180° walls calculated in Hf₀.₅Zr₀.₅O₂, the main method's lowest is the one that is locally Pbca, which is the one that has been imaged (PMC8814215). That is a weak test, since earlier calculations agree. A preprint's line scans find more La at two of HfO₂'s walls than in the domains (arXiv:2603.15041), and our mark, set beforehand, was that La paired with a vacancy binds by over 0.05 eV at more than half of the walls. It does so at four of the six that were calculated, one of them by only 0.07 eV, and the other two give no binding, since the vacancy hops. That too is weak, as it tests only a sign, and our rule for telling a hop was settled after those runs.", "doubts": ["Some of these results are doubtful; see the notes after them."], "frame": "The wall lies in the xy plane, with the domain A above it and B below, and a step moves it upwards, so that B grows. From the non-polar parent, A's cations are shifted against its anions towards +x, and B's towards −x, and at a 90° wall both towards +z as well. A row is a line of atoms along x.", "meanings": "The binding energy is how far the lowest of the wall's places lies below the defect deep in the domain that it prefers. It's about zero or negative for a defect that repels the wall. The highest climb is the largest rise from any place to a later one as the wall passes, where steps beyond those calculated are taken to have the clean barrier.", "binding_energy_eV": {"r²SCAN+rVV10": 0.183, "r²SCAN": 0.178, "PBEsol": 0.206, "LDA": 0.269, "HSE06": 0.204}, "energy_deep_in_B_less_that_deep_in_A_eV": {"r²SCAN+rVV10": 0.0, "r²SCAN": -0.001, "PBEsol": 0.0, "LDA": 0.001, "HSE06": -0.001}, "clean_wall's_barrier_eV": {"r²SCAN+rVV10": 0.096, "r²SCAN": 0.056, "PBEsol": 0.098, "LDA": 0.174, "HSE06": 0.041}, "barrier_of_the_step_through_the_defect_upwards_and_downwards_eV": {"r²SCAN+rVV10": [0.135, 0.126], "r²SCAN": [0.112, 0.114], "PBEsol": [0.139, 0.116], "LDA": [0.158, 0.069], "HSE06": [0.112, 0.104]}, "highest_climb_to_pass_the_defect_upwards_and_downwards_eV": {"r²SCAN+rVV10": [0.279, 0.337], "r²SCAN": [0.234, 0.273], "PBEsol": [0.304, 0.348], "LDA": [0.443, 0.482], "HSE06": [0.244, 0.255]}, "agreement": "The methods agree on the sign of the defect's binding energy to the wall, and span 34% of the largest value. The methods disagree on the sign of the barrier of the step through the defect, as the mean of its two directions, less the clean wall's, and span 188% of the largest value. The methods agree on the sign of the highest climb to pass the defect, in the harder direction, less the clean wall's barrier, and span 30% of the largest value.", "as_the_wall_passes": {"states": ["defect deep in A", "wall 7.9 Å below the defect", "top of band 1", "wall 1.3 Å below the defect", "top of band 2", "wall 4.8 Å above the defect", "top of band 3", "wall 8.8 Å above the defect", "defect deep in B"], "energies_eV": {"r²SCAN+rVV10": [0.0, 0.041, 0.154, -0.184, -0.049, -0.175, -0.096, -0.154, 0.0], "r²SCAN": [0.0, 0.013, 0.094, -0.176, -0.064, -0.179, -0.105, -0.135, -0.001], "PBEsol": [0.0, 0.025, 0.142, -0.206, -0.066, -0.182, -0.091, -0.149, 0.0], "LDA": [0.0, 0.073, 0.214, -0.269, -0.11, -0.179, -0.093, -0.201, 0.001], "HSE06": [0.0, -0.01, 0.05, -0.205, -0.092, -0.196, -0.12, -0.133, -0.001]}}, "in_r²SCAN+rVV10": {"clean_wall_energy_mJ_per_m2": 309, "single_domain": {"lattice_Å": {"a": 5.271, "b": 5.06, "c": 5.083}, "change_of_polarisation_as_the_wall_passes_by_Berry_phases_µC_per_cm2": 107.4}, "deep_in_A": {"Sr in place of Zr": {"distances_to_the_nearest_counter_ions_Å": [2.28, 2.33, 2.4, 2.43, 2.45, 2.47, 2.47, 3.12], "Bader_charge": 1.59}, "furthest_move_of_a_host_atom": "O, by 0.37 Å"}, "deep_in_B": {"Sr in place of Zr": {"distances_to_the_nearest_counter_ions_Å": [2.28, 2.33, 2.4, 2.43, 2.46, 2.47, 2.47, 3.12], "Bader_charge": 1.59}, "furthest_move_of_a_host_atom": "O, by 0.37 Å"}, "at_the_lowest_of_the_wall's_places": {"Sr in place of Zr": {"distances_to_the_nearest_counter_ions_Å": [2.32, 2.39, 2.39, 2.41, 2.47, 2.48, 2.51, 2.53], "Bader_charge": 1.58}, "furthest_move_of_a_host_atom": "O, by 0.35 Å"}}, "from_the_last_filled_level_to_the_first_empty_one_on_the_k-mesh_deep_in_A_deep_in_B_and_at_the_lowest_place_eV": {"about": "The charged sheet bends the bands across this cell, which can narrow these by 1 eV or more, and in a squat cell its images can widen them. So they're neither the crystal's gap nor a lone defect's level.", "r²SCAN+rVV10": [3.55, 3.54, 3.29], "HSE06": [4.52, 4.51, 4.26], "with_the_walls_and_no_defect": {"r²SCAN+rVV10": 4.56, "HSE06": 5.69}}, "structure_in_r²SCAN+rVV10": {"about": "The atoms within 3.9 Å of the defect at the lowest of the wall's places, in Å from it.", "atoms": ["Sr 0.000 0.000 0.000", "O -1.407 -1.321 1.294", "O -1.410 1.235 -1.477", "O 1.429 -1.284 -1.420", "O 1.292 1.264 1.595", "O 1.328 1.569 -1.366", "O 1.316 -1.667 1.280", "O -1.438 1.477 1.428", "O -1.334 -1.675 -1.353", "Zr 2.433 -0.196 2.488", "Zr 2.519 0.002 -2.521", "Zr -2.557 -0.064 -2.510", "Zr -0.079 -2.624 2.454", "Zr -2.503 2.596 -0.028", "Zr -2.624 -0.204 2.477", "Zr -0.026 2.616 -2.498", "Zr 2.556 2.571 0.048", "Zr -0.075 2.682 2.473", "Zr 0.032 -2.689 -2.477", "Zr -2.526 -2.700 0.048", "O 0.683 -0.809 3.548", "Zr 2.579 -2.675 -0.028"]}, "notes_on_the_results": {"doubts": ["The potential steps by 0.03 V at the wall, and the periodic cell distorts that, which can move this charged defect's energies by about 0.03 eV.", "From 1 of its places all or part of the flat wall leant or moved, as it relaxed or in the search for lower forms."]}, "run_times": ["r²SCAN+rVV10 relaxation of the unit cell in our DFT code, with starts or steps proposed by the learned potential PET-MAD, and its Berry phases (12 atoms): 42 s on 8 vCPUs (AMD EPYC).", "r²SCAN+rVV10 relaxations and elastic bands of a clean wall in our DFT code, with starts or steps proposed by the learned potential PET-MAD and a rough term for long-range fields (132 atoms): 6,799 s on 16 vCPUs (Intel Xeon).", "r²SCAN+rVV10 single points in our DFT code, with a search for lower electronic states, 3 runs (132 to 264 atoms): 1,105 to 6,038 s each on 16 vCPUs (Intel Xeon, Intel Xeon 6975P-C).", "r²SCAN+rVV10 relaxations and elastic bands of the clean wall in the defect's cell, in our DFT code, with starts or steps proposed by the learned potential PET-MAD (264 atoms): 3,686 s on 32 vCPUs (Intel Xeon).", "r²SCAN+rVV10 relaxations of the defect with the wall at one place, in our DFT code, with starts or steps proposed by the learned potential PET-MAD, 6 runs (264 atoms): 725 to 1,238 s each on 16 vCPUs (Intel Xeon).", "r²SCAN+rVV10 relaxations in our DFT code, where the defect's forms at the wall's places differed, from each other's: 8 s on 16 vCPUs (Intel Xeon).", "a search by the learned potential PET-MAD for forms of the defect with one anion moved far, and r²SCAN+rVV10 relaxations in our DFT code of any low ones, 6 runs: 19 to 261 s each on 16 vCPUs (AMD EPYC, Intel Xeon).", "r²SCAN+rVV10 elastic bands of one step of the wall, in our DFT code, with starts or steps proposed by the learned potential PET-MAD, 3 runs (264 atoms): 2,537 to 10,511 s each on 16 vCPUs (Intel Xeon).", "r²SCAN relaxation of the unit cell in our DFT code, with starts or steps proposed by the learned potential PET-MAD, and its Berry phases (12 atoms): 49 s on 8 vCPUs (AMD EPYC).", "r²SCAN single points in our DFT code, with a search for lower electronic states, 2 runs (264 atoms): 2,445 to 4,305 s each on 16 vCPUs (Intel Xeon).", "PBEsol relaxation of the unit cell in our DFT code, with starts or steps proposed by the learned potential PET-MAD, and its Berry phases (12 atoms): 51 s on 8 vCPUs (AMD EPYC).", "PBEsol single points in our DFT code, with a search for lower electronic states, 2 runs (264 atoms): 599 to 855 s each on 16 vCPUs (AMD EPYC, Intel Xeon).", "LDA relaxation of the unit cell in our DFT code, with starts or steps proposed by the learned potential PET-MAD, and its Berry phases (12 atoms): 42 s on 8 vCPUs (AMD EPYC).", "LDA single points in our DFT code, with a search for lower electronic states, 2 runs (264 atoms): 465 to 692 s each on 16 vCPUs (AMD EPYC).", "HSE06 relaxation of the unit cell in our DFT code, with starts or steps proposed by the learned potential PET-MAD (12 atoms): 51 s on 8 vCPUs (AMD EPYC).", "HSE06 single points in our DFT code, with a search for lower electronic states (264 atoms): 11,315 s on 32 vCPUs (Intel Xeon).", "HSE06 single points in our DFT code, with a search for lower electronic states (264 atoms): 285 s on one H100."]}